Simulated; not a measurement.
{"formula": "BaScIrO6", "space_group": "P312", "property": "band gap and magnetic moments under pressure", "method": {"name": "r²SCAN, from cells of slightly less and more volume with the shape and atoms relaxed, at 0 K", "program": "dft", "known_error": "In our tests of r²SCAN on nine mostly stiff crystals without moments, the gap's dE/d ln V was on average 1.0 eV from the measured one and its dE/dP 7 meV per GPa, though a soft crystal's error per GPa can be many times that, and those tests say nothing of a magnet's slopes."}, "notes": ["The remaining notes are on the crystal's structure and ground state.", "The ground state's two gaps alone don't show whether spin–orbit coupling has inverted the bands.", "The magnetic orders were compared without spin–orbit coupling, which is strong on Ir, and can change which is lowest.", "r²SCAN can choose the wrong magnetic order, or give one to a crystal that really has none."], "caution": "Some of these results are doubtful; see the notes after them.", "values": {"gap_slope_with_pressure_meV_per_GPa": -4.0, "gap_slope_with_log_volume_eV": 0.32, "least_direct_gap_slope_with_log_volume_eV": 0.43, "log_moment_slope_with_log_volume": 0.05, "hydrostatic_bulk_modulus_GPa": 79.2}, "structure": {"cell": {"a": 5.344, "c": 5.682}, "sites": [["Ba", "1a", 0, 0, 0], ["Sc", "1d", "1/3", "2/3", 0.5], ["Ir", "1f", "2/3", "1/3", 0.5], ["O", "6l", 0.3943, 0.027, 0.6916]], "relaxed_in": "r²SCAN", "starting_structure": "a calculated one from the Alexandria database"}, "ground_state": {"method": "r²SCAN", "program": "dft", "energy_above_hull_meV_per_atom": 102, "band_gap_eV": 0.19, "band_gap_with_spin_orbit_eV": 0.11, "magnetic_order": "antiferromagnetic"}, "notes_on_the_results": {"notes": ["With 1% less and more volume (steps of 0.01 in ln V), and the shape and atoms relaxed, in the same magnetic order, the pressure changes by +0.81 and −0.78 GPa, which is a bulk modulus of 79.2 GPa. Each 1% of volume changes a by 0.18% and c by 0.64%.", "The r²SCAN gap changes by −3 meV when squeezed and by +3 meV when stretched, so dE/d ln V is 0.32 eV and dE/dP is −4.0 meV per GPa.", "The least direct gap changes by −4 meV when squeezed and by +4 meV when stretched, so its dE/d ln V is 0.43 eV and its dE/dP is −5.4 meV per GPa.", "The integral of the spin density's size, which is 0.22 μB per atom, changes by −0.04% when squeezed and by +0.05% when stretched, so d ln m/d ln V is 0.05.", "A slope of under 1 eV in the volume is within the method's error, so even its sign is unsure.", "Spin–orbit coupling may invert the bands, and these values, which leave it out, could then be far off.", "The remaining notes are on the crystal's structure and ground state.", "A distortion to a lower symmetry strains the crystal by up to 0.9% and shifts atoms by up to 0.04 Å, which is averaged out in the structure that is given.", "Without a U, the gap in r²SCAN of a compound with moments on an open d shell can be several times too narrow."]}, "run_times": {"this_property": ["r²SCAN relaxation in a fixed cell, 9 runs (18 atoms, 128 k-points, spin-polarised): from 27 s (1 step) to 1.7 min (6 steps) on 16 vCPUs (AMD EPYC), summing to 9.9 min.", "r²SCAN single point with band energies, 2 runs (18 atoms, 128 k-points, bands at 242 k-points, spin-polarised): 78 to 98 s each on 16 vCPUs (AMD EPYC).", "Together these used 3.4 vCPU-hours."]}}